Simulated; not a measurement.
{"step": "AlClF2* → AlF2* + Cl*", "face": "RuAl(110)", "about": "Part of a network of reactions for the thermal atomic layer deposition of RuAl on itself. The slab was cut from the crystal at rev-vdW-DF2's lattice (a = 2.993 Å), and is 6.3 Å thick, with its lowest 50% of atoms held and Al and Ru outermost. In rev-vdW-DF2 its surface energy is 42% above that of the lowest face that was tried, (100), at chemical potentials midway between those of the film's equilibria with its two neighbouring solids. In rev-vdW-DF2's tests of this slab with Cl, CO and an adatom, a finer k-mesh than the energies' moved an energy of adsorption by up to 0.007 eV (0.4%), a wider cell (where the site was the same) by 0.01 eV (0.6%), and more held layers by 0.05 eV (2.7%), where the percentages are of those energies' mean size. The clean slab has no moment in rev-vdW-DF2, but r²SCAN+rVV10 has a magnetic state that is 1 meV an atom lower, which isn't used.", "method": "Plane-wave PAW DFT in our DFT code. rev-vdW-DF2 made the structures and vibrations, from starts that learned potentials proposed, and r²SCAN+rVV10, optB88-vdW and RPBE are single points on those structures. optB88-vdW is close kin to rev-vdW-DF2, so their agreement shows little, and RPBE has no dispersion, so it binds large fragments too weakly. A star marks what is adsorbed. Each fragment is alone in its cell on a clean face, where a film that grows is crowded and rough. Energies are electronic, with no zero-point energy unless they say so. The slab is Al32Ru32, with its lowest 32 atoms held, in a cell of 1.01 nm² by 22.5 Å, with a dipole correction. Its k-mesh is 2×2 shifted for structures and 3×3 for energies, which are extrapolated from a Gaussian smearing of 0.2 eV. Each energy had a search for lower electronic states. rev-vdW-DF2's also tested for a magnet, and the other methods have spin only where it found one. Wavenumbers are with the slab held still, so by the reduced mass the stretch of a bond to one of its atoms is too low, by up to about half where that atom is much the lighter. Reactants and products are each at their lowest found, and apart, from runs that aren't among those timed here. Free molecules and solids were relaxed in rev-vdW-DF2 too, in cells and meshes of their own, and each method has one cutoff for them and the slab. Atoms count as bonded within 1.22 times the sum of their covalent radii plus 0.1 Å, and hollows of different stacking aren't told apart.", "search": "The learned potential PET-MAD began 18 scans and 40 guesses with the bonds half made, and refined the lowest, which it also tried at 24 other places. Another learned potential climbed from 32 copies of the lowest tops. DFT tried 3 of the lowest paths, and a lower one may exist. Moves between sites and conformers are taken to be faster than the step. One calculator jumped between all these structures, which is the likely cause of any warning on its trajectory's energy.", "known_errors": ["Against 15 barriers of small molecules on Ru, Rh, Ir and NiAl, derived from measurements (three are those of functionals that match molecular beams, one of them RPBE), the mean absolute error was 0.41 eV (46% of the mean size) in rev-vdW-DF2, 0.50 (55%) in r²SCAN+rVV10, 0.35 (39%) in optB88-vdW and 0.16 (18%) in RPBE. On average rev-vdW-DF2 put the 7 from the gas 0.56 eV (77%) too low, the 5 splittings on the surface 0.29 eV (31%) too low and the 3 recombinations 0.28 eV (22%) too high. In rev-vdW-DF2, 29 differences between them of over 0.2 eV (0.87 on average) were 58% off, and 86% had the right sign. So rev-vdW-DF2 missed our pass mark (0.2 eV and 25%, with differences under 50% off and 85% right in sign). RPBE met it. Trends between faces are barely tested. No measured case had a halogen, a precursor or a large ligand, or was on Mo or a silicide.", "In all 26 whole reactions that were checked against tabulated enthalpies (of metal halides, carbonyls and RuO₄), all four methods put the way from the gaseous precursor to the film too far uphill, by a mean 1.6 to 1.9 eV a molecule (47% to 57% of the mean size). Their spread doesn't show this error, and how it's shared among the steps is unknown.", "A random 162 steps were searched again on PET-MAD alone, about three times as hard and from another seed. In rev-vdW-DF2 its top was over 0.1 eV lower (about 14% of a typical barrier) in 24, and that much higher in 11. Only 10 of the lower ones were converged saddles that lead to the products, and those were at most 0.5 eV lower.", "As a test of the program alone, VASP made r²SCAN+rVV10 single points on the same structures for 1099 steps of smaller fragments without spin. Its barriers differed from our DFT code's by a mean 0.004 eV (0.6% of their mean size), and by at most 0.03."], "outcome": "The top is a saddle that was converged on DFT's forces, with a negative curvature along its mode. DFT relaxations from its two sides gave the structures before and after it. Those could stop at 0.05 eV/Å, so either may be a shelf and no true minimum.", "top_above_the_reactants_eV": {"rev-vdW-DF2": 0.11, "r²SCAN+rVV10": 0.12, "optB88-vdW": 0.14, "RPBE": 0.15, "range": "0.04 eV, 31% of their mean size (0.03 eV without RPBE)"}, "top_above_the_free_molecule_eV": {"rev-vdW-DF2": -1.91, "r²SCAN+rVV10": -2.15, "optB88-vdW": -1.89, "RPBE": -1.02, "range": "1.13 eV, 65% of their mean size (0.26 eV without RPBE)", "signs": "agree"}, "reaction_energy_eV": {"rev-vdW-DF2": -0.02, "r²SCAN+rVV10": 0.02, "optB88-vdW": 0.05, "RPBE": 0.08, "range": "0.10 eV, of values near zero (0.07 eV without RPBE)", "signs": "too near zero to tell"}, "rates": {"about": "By transition-state theory, at kT/h over the highest in free energy of the top and the two sides, with no tunnelling, diffusion or count of equivalent paths. Where two fragments meet, a constant is per site, and is to be multiplied by both coverages. The adsorbate's atoms vibrate harmonically on a rigid slab, with imaginary modes and those under 50 cm⁻¹ raised to that, which understates the entropy of what is loosely bound.", "°C": [200, 300, 400], "forward": {"rev-vdW-DF2_zero_point_change_to_the_top_eV": -0.02, "rev-vdW-DF2_prefactor_over_the_top_at_300_°C_per_s": "3.9e+12", "log10_rate_constant_per_s": {"rev-vdW-DF2": [11.5, 11.7, 11.9], "r²SCAN+rVV10": [11.5, 11.7, 11.8], "optB88-vdW": [11.3, 11.5, 11.7], "RPBE": [11.1, 11.4, 11.6], "range": [0.4, 0.3, 0.3], "range_without_RPBE": [0.2, 0.2, 0.2]}}, "backward": {"rev-vdW-DF2_zero_point_change_to_the_top_eV": 0.0, "rev-vdW-DF2_prefactor_over_the_top_at_300_°C_per_s": "3.5e+12", "log10_rate_constant_per_s": {"rev-vdW-DF2": [11.2, 11.5, 11.6], "r²SCAN+rVV10": [11.5, 11.7, 11.9], "optB88-vdW": [11.6, 11.8, 11.9], "RPBE": [11.8, 12.0, 12.0], "range": [0.6, 0.5, 0.4], "range_without_RPBE": [0.4, 0.3, 0.3]}}, "from_the_gas": {"about": "Of an ideal gas that is trapped at every collision, and then either leaves or takes this step, on 15 sites a nm².", "collisions_per_site_and_s_at_10_Pa": [8100.0, 7300.0, 6800.0], "log10_chance_per_collision": {"rev-vdW-DF2": [0.0, 0.0, 0.0], "r²SCAN+rVV10": [0.0, 0.0, 0.0], "optB88-vdW": [0.0, 0.0, 0.0], "RPBE": [0.0, 0.0, 0.0], "range": [0.0, 0.0, 0.0], "range_without_RPBE": [0.0, 0.0, 0.0]}}}, "in_rev-vdW-DF2": {"apart": {"AlClF2*": "Al to 1 Al and 2 Ru; Cl to 1 Ru; F to 1 Al", "AlF2*": "Al to 2 Al and 2 Ru; F to 1 Al", "Cl*": "Cl to 1 Al and 2 Ru"}, "along_the_path": {"before": {"eV_against_the_top_on_the_structures_mesh": -0.11, "parting_Al1–Cl2_Å": 2.25, "bonded": "Al to 1 Al and 2 Ru; Cl to 1 Ru; F to 1 Al"}, "top": {"eV_against_the_top_on_the_structures_mesh": 0.0, "parting_Al1–Cl2_Å": 2.54, "bonded": "Al to 2 Al and 2 Ru; Cl to 1 Ru; F to 1 Al"}, "after": {"eV_against_the_top_on_the_structures_mesh": -0.21, "parting_Al1–Cl2_Å": 3.27, "bonded": "Al to 2 Al and 2 Ru; Cl to 1 Al and 2 Ru; F to 1 Al"}}, "at_the_top": {"bonds_to_the_slab_Å": {"Al1–Ru(s)": [2.52, 2.62], "Al1–Al(s)": [2.74, 3.06], "Cl2–Ru(s)": [2.46], "F4–Al(s)": [2.0]}, "own_bonds_Å": {"Al1–Cl2": 2.54, "Al1–F3": 1.66, "Al1–F4": 1.79}, "bader_charge_e": -0.21, "bader_charges_e": {"Al1": 2.2, "Cl2": -0.6, "F3": -0.87, "F4": -0.94}, "work_function_eV": {"clean": 4.91, "with_it": 5.66}, "d_band_centre_of_the_bonded_atoms_when_clean_eV": -0.83, "largest_move_of_a_slab_atom_Å": 0.14, "wavenumbers_cm-1": "95i 51 76 112 128 166 171 198 244 298 533 821", "structure_Å": "Al1 0.00 0.00 2.04; Cl2 -1.44 -2.08 2.30; F3 -0.37 0.78 3.46; F4 1.51 -0.96 2.12; Al(s) 1.62 -1.10 0.13; Al(s) -1.82 1.35 -0.01; Ru(s) 0.76 1.41 -0.03; Ru(s) -1.07 -1.13 0.06"}}, "notes": ["No barrier was sought between the gas and its adsorbed state."], "run_times": ["a search for a fragment's poses with the learned potential PET-MAD (68 atoms): 467 s on 16 vCPUs (Intel Xeon).", "a search for a step's saddles with the learned potential PET-MAD (68 atoms): 412 s on 16 vCPUs (AMD EPYC).", "rev-vdW-DF2 search for a saddle and its ends in our DFT code, with the learned potential PET-MAD choosing the steps, 2 runs (68 atoms): 272 to 281 s each on 16 vCPUs (AMD EPYC, Intel Xeon).", "rev-vdW-DF2 relaxation of a slab in our DFT code (64 atoms): 22 s on 16 vCPUs (AMD EPYC).", "rev-vdW-DF2 single point on a slab in our DFT code, with a search for lower electronic states, 3 runs (64 to 68 atoms): 40 to 566 s each on 16 vCPUs (Intel Xeon).", "r²SCAN+rVV10 single point on a slab in our DFT code, with a search for lower electronic states, 2 runs (64 to 68 atoms): 60 to 92 s each on 16 vCPUs (AMD EPYC).", "optB88-vdW single point on a slab in our DFT code, with a search for lower electronic states, 2 runs (64 to 68 atoms): 29 to 61 s each on 16 vCPUs (AMD EPYC, Intel Xeon).", "RPBE single point on a slab in our DFT code, with a search for lower electronic states, 2 runs (64 to 68 atoms): 22 to 26 s each on 16 vCPUs (AMD EPYC, Intel Xeon).", "searches for saddles and their ends with a learned potential, and not DFT (68 atoms): 16 s on one shared H100.", "rev-vdW-DF2 force constants of an adsorbate by finite differences in our DFT code (68 atoms): 460 s on 16 vCPUs (Intel Xeon)."]}